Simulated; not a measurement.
{"step": "SiHN(CH3)2* → SiN(CH3)2* + H*", "face": "MnP-type RhSi(011)", "about": "Part of a network of reactions for the thermal atomic layer deposition of RhSi on itself. The slab was cut from the crystal at rev-vdW-DF2's lattice (a = 5.570, b = 3.107, c = 6.393 Å), and is 7.0 Å thick, with its lowest 50% of atoms held and Si outermost. In rev-vdW-DF2 it had the lowest surface energy of 38 endings of 9 low-index faces that aren't polar, each in its smallest cell, at chemical potentials midway between those of the film's equilibria with its two neighbouring solids. In rev-vdW-DF2's tests of this slab with Cl, CO and an adatom, a finer k-mesh than the energies' moved an energy of adsorption by up to 0.02 eV (1.2%), and more held layers by 0.05 eV (3.8%), where the percentages are of those energies' mean size. The film is taken to be this form of the crystal, though it may grow in another, or be amorphous.", "method": "Plane-wave PAW DFT in our DFT code. rev-vdW-DF2 made the structures and vibrations, from starts that learned potentials proposed, and r²SCAN+rVV10, optB88-vdW and RPBE are single points on those structures. optB88-vdW is close kin to rev-vdW-DF2, so their agreement shows little, and RPBE has no dispersion, so it binds large fragments too weakly. A star marks what is adsorbed. Each fragment is alone in its cell on a clean face, where a film that grows is crowded and rough. Energies are electronic, with no zero-point energy unless they say so. The slab is Rh48Si48, with its lowest 48 atoms held, in a cell of 1.58 nm² by 25 Å, with a dipole correction. Its k-mesh is 2×2 shifted for structures and 2×2 shifted for energies, which are extrapolated from a Gaussian smearing of 0.2 eV. Each energy had a search for lower electronic states. rev-vdW-DF2's also tested for a magnet, and the other methods have spin only where it found one. Wavenumbers are with the slab held still, so by the reduced mass the stretch of a bond to one of its atoms is too low, by up to about half where that atom is much the lighter. Reactants and products are each at their lowest found, and apart, from runs that aren't among those timed here. Atoms count as bonded within 1.22 times the sum of their covalent radii plus 0.1 Å, and hollows of different stacking aren't told apart.", "search": "The learned potential PET-MAD began 18 scans and 40 guesses with the bonds half made, and refined the lowest, which it also tried at 24 other places. Another learned potential climbed from 32 copies of the lowest tops. DFT tried 4 of the lowest paths, and a lower one may exist. Moves between sites and conformers are taken to be faster than the step. One calculator jumped between all these structures, which is the likely cause of any warning on its trajectory's energy.", "known_errors": ["Against 15 barriers of small molecules on Ru, Rh, Ir and NiAl, derived from measurements (three are those of functionals that match molecular beams, one of them RPBE), the mean absolute error was 0.41 eV (46% of the mean size) in rev-vdW-DF2, 0.50 (55%) in r²SCAN+rVV10, 0.35 (39%) in optB88-vdW and 0.16 (18%) in RPBE. On average rev-vdW-DF2 put the 7 from the gas 0.56 eV (77%) too low, the 5 splittings on the surface 0.29 eV (31%) too low and the 3 recombinations 0.28 eV (22%) too high. In rev-vdW-DF2, 29 differences between them of over 0.2 eV (0.87 on average) were 58% off, and 86% had the right sign. So rev-vdW-DF2 missed our pass mark (0.2 eV and 25%, with differences under 50% off and 85% right in sign). RPBE met it. Trends between faces are barely tested. No measured case had a halogen, a precursor or a large ligand, or was on Mo or a silicide.", "A random 162 steps were searched again on PET-MAD alone, about three times as hard and from another seed. In rev-vdW-DF2 its top was over 0.1 eV lower (about 14% of a typical barrier) in 24, and that much higher in 11. Only 10 of the lower ones were converged saddles that lead to the products, and those were at most 0.5 eV lower.", "As a test of the program alone, VASP made r²SCAN+rVV10 single points on the same structures for 1099 steps of smaller fragments without spin. Its barriers differed from our DFT code's by a mean 0.004 eV (0.6% of their mean size), and by at most 0.03."], "outcome": "The top is a saddle that was converged on DFT's forces, with a negative curvature along its mode. DFT relaxations from its two sides gave the structures before and after it. Those could stop at 0.05 eV/Å, so either may be a shelf and no true minimum.", "top_above_the_reactants_eV": {"rev-vdW-DF2": 0.75, "r²SCAN+rVV10": 0.8, "optB88-vdW": 0.74, "RPBE": 0.43, "range": "0.37 eV, 54% of their mean size (0.06 eV without RPBE)"}, "reaction_energy_eV": {"rev-vdW-DF2": 0.41, "r²SCAN+rVV10": 0.5, "optB88-vdW": 0.36, "RPBE": 0.4, "range": "0.14 eV, 34% of their mean size (0.14 eV without RPBE)", "signs": "agree"}, "rates": {"about": "By transition-state theory, at kT/h over the highest in free energy of the top and the two sides, with no tunnelling, diffusion or count of equivalent paths. Where two fragments meet, a constant is per site, and is to be multiplied by both coverages. The adsorbate's atoms vibrate harmonically on a rigid slab, with imaginary modes and those under 50 cm⁻¹ raised to that, which understates the entropy of what is loosely bound.", "°C": [200, 300, 400], "forward": {"rev-vdW-DF2_zero_point_change_to_the_top_eV": -0.07, "rev-vdW-DF2_prefactor_over_the_top_at_300_°C_per_s": "9.9e+13", "log10_rate_constant_per_s": {"rev-vdW-DF2": [6.7, 8.1, 9.0], "r²SCAN+rVV10": [6.2, 7.6, 8.6], "optB88-vdW": [6.8, 8.1, 9.0], "RPBE": [9.4, 10.2, 10.8], "range": [3.2, 2.6, 2.2], "range_without_RPBE": [0.6, 0.5, 0.4]}}, "backward": {"rev-vdW-DF2_zero_point_change_to_the_top_eV": -0.04, "rev-vdW-DF2_prefactor_over_the_top_at_300_°C_per_s": "4.2e+13", "log10_rate_constant_per_s": {"rev-vdW-DF2": [10.4, 11.0, 11.4], "r²SCAN+rVV10": [10.8, 11.4, 11.7], "optB88-vdW": [9.9, 10.6, 11.1], "RPBE": [13.0, 13.1, 13.1], "range": [3.1, 2.5, 2.0], "range_without_RPBE": [0.9, 0.8, 0.6]}}}, "in_rev-vdW-DF2": {"apart": {"SiHN(CH3)2*": "N to 1 Si; Si to 2 Rh and 1 Si", "SiN(CH3)2*": "N to 1 Si; Si to 2 Rh and 1 Si", "H*": "H to 1 Si"}, "along_the_path": {"before": {"eV_against_the_top_on_the_structures_mesh": -0.25, "parting_Si10–H11_Å": 1.51, "bonded": "Si to 2 Rh"}, "top": {"eV_against_the_top_on_the_structures_mesh": 0.0, "parting_Si10–H11_Å": 2.04, "bonded": "Si to 2 Rh and 1 Si; H to 1 Si"}, "after": {"eV_against_the_top_on_the_structures_mesh": -0.06, "parting_Si10–H11_Å": 2.86, "bonded": "Si to 2 Rh; H to 1 Si"}}, "at_the_top": {"bonds_to_the_slab_Å": {"Si10–Rh(s)": [2.31, 2.31], "Si10–Si(s)": [2.79], "H11–Si(s)": [1.6]}, "own_bonds_Å": {"C1–N5": 1.46, "N5–C6": 1.46, "N5–Si10": 1.7}, "bader_charge_e": 0.21, "bader_charges_e": {"C1": 0.34, "N5": -1.46, "C6": 0.34, "Si10": 1.53}, "work_function_eV": {"clean": 4.84, "with_it": 4.24}, "d_band_centre_of_the_bonded_atoms_when_clean_eV": -2.06, "largest_move_of_a_slab_atom_Å": 0.22, "wavenumbers_cm-1": "98i 49 64 87 132 182 196 204 266 316 380 432 667 691 974 1050 1071 1121 1153 1274 1395 1419 1422 1433 1443 1466 1618 2900 2904 2945 2952 3003 3010", "structure_Å": "C1 0.00 0.00 3.60; H2 0.67 -0.69 3.06; H3 -0.32 -0.49 4.54; H4 0.57 0.91 3.85; N5 -1.15 0.34 2.77; C6 -2.12 1.22 3.40; H7 -2.52 0.76 4.33; H8 -2.97 1.41 2.73; H9 -1.66 2.18 3.66; Si10 -1.37 -0.32 1.21; H11 -3.28 -0.91 1.61; Rh(s) -2.01 0.65 -0.78; Rh(s) -0.03 -1.33 -0.37; Si(s) -3.96 -0.58 0.20"}}, "run_times": ["a search for a fragment's poses with the learned potential PET-MAD (107 atoms): 839 s on 16 vCPUs (Intel Xeon).", "a search for a step's saddles with the learned potential PET-MAD (107 atoms): 983 s on 16 vCPUs (AMD EPYC).", "rev-vdW-DF2 search for a saddle and its ends in our DFT code, with the learned potential PET-MAD choosing the steps, 2 runs (107 atoms): 718 to 2,998 s each on 16 vCPUs (Intel Xeon).", "rev-vdW-DF2 relaxation of a slab in our DFT code (96 atoms): 34 s on 16 vCPUs (AMD EPYC).", "rev-vdW-DF2 single point on a slab in our DFT code, with a search for lower electronic states, 3 runs (96 to 107 atoms): 30 to 412 s each on 16 vCPUs (AMD EPYC).", "r²SCAN+rVV10 single point on a slab in our DFT code, with a search for lower electronic states, 2 runs (96 to 107 atoms): 138 to 184 s each on 16 vCPUs (AMD EPYC).", "optB88-vdW single point on a slab in our DFT code, with a search for lower electronic states, 2 runs (96 to 107 atoms): 26 to 46 s each on 16 vCPUs (AMD EPYC).", "RPBE single point on a slab in our DFT code, with a search for lower electronic states, 2 runs (96 to 107 atoms): 19 to 44 s each on 16 vCPUs (AMD EPYC, Intel Xeon).", "searches for saddles and their ends with a learned potential, and not DFT (107 atoms): 21 s on one shared H100.", "rev-vdW-DF2 force constants of an adsorbate by finite differences in our DFT code, 2 runs (107 atoms): 1,843 to 2,370 s each on 16 vCPUs (Intel Xeon)."]}